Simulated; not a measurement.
{"formula": "MgTeO4", "space_group": "Pnc2", "property": "elastic stiffness", "method": {"name": "r²SCAN, from the stresses under strains of about 1% with the atoms relaxed, at 0 K", "program": "dft", "known_error": "In our tests of r²SCAN on semiconductors and insulators without moments, the bulk modulus was typically 6% from the measured one (167 crystals), and the shear modulus 4%, mostly too high (57)."}, "notes": ["The constants are the independent ones, in Voigt's notation, with x along a and y in the plane of a and b.", "The first three moduli are a polycrystal's, as Hill's means of Reuss's and Voigt's bounds, and they give the sound speeds and the Debye temperature. The hydrostatic bulk modulus is a single crystal's, in the limit of zero pressure. The minimum conductivity is Cahill's estimate of what vibrations alone would carry in the same solid fully disordered, at high temperature, and isn't the crystal's.", "An elastically stable crystal can still have unstable vibrations.", "The values leave out spin–orbit coupling.", "The remaining notes are on the crystal's structure and ground state.", "The gap in r²SCAN is typically 20 to 30% too narrow, by our tests."], "structure": {"cell": {"a": 5.125, "b": 4.612, "c": 5.567}, "sites": [["Mg", "2a", 0, 0, 0], ["Te", "2b", 0.5, 0, 0.3198], ["O", "4c", 0.1936, 0.2079, 0.2857], ["O", "4c", 0.3392, 0.743, 0.5562]], "relaxed_in": "r²SCAN", "starting_structure": "a calculated one from the Open Quantum Materials Database"}, "values": {"bulk_modulus_GPa": 148, "shear_modulus_GPa": 94.2, "young_modulus_GPa": 233, "poisson_ratio": 0.24, "elastically_stable": true, "elastic_constants_GPa": {"C11": 265, "C12": 82.3, "C13": 60.5, "C22": 238, "C23": 130, "C33": 295, "C44": 152, "C55": 72.7, "C66": 93.4}, "density_g_per_cm3": 5.45, "hydrostatic_bulk_modulus_GPa": 148, "bulk_modulus_bounds_GPa": [148, 149], "shear_modulus_bounds_GPa": [89.6, 98.7], "universal_anisotropy_index": 0.52, "bulk_over_shear_modulus": 1.58, "young_moduli_along_x_y_z_GPa": [236, 169, 223], "linear_compressibilities_along_x_y_z_per_TPa": [2.64, 2.28, 1.85], "longitudinal_sound_speed_km_per_s": 7.09, "transverse_sound_speed_km_per_s": 4.16, "mean_sound_speed_km_per_s": 4.61, "debye_temperature_K": 618, "minimum_lattice_thermal_conductivity_W_per_m_K": 1.7}, "ground_state": {"method": "r²SCAN", "program": "dft", "energy_above_hull_meV_per_atom": 21, "magnetic_order": "none"}, "notes_on_the_results": {"notes": ["The remaining notes are on the crystal's structure and ground state.", "The crystal lies 21 meV per atom above another structure of this formula, one from the Materials Project in space group P2/c."]}, "run_times": {"this_property": ["r²SCAN relaxation in a fixed cell for the elastic constants, 6 runs (12 atoms, 150 k-points): from 11 s (4 steps) to 27 s (5 steps) on 16 vCPUs (Intel Xeon), summing to 2.0 min.", "r²SCAN relaxation in a fixed cell for the elastic constants (12 atoms, 150 k-points, 3 steps): 29 s on 4 vCPUs (Intel Xeon).", "Together these used 34 vCPU-minutes."]}}